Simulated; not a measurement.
{"material": "monolayer GeS on ZrN(100)", "family": "contacts to monolayer semiconductors", "design": {"channel": "GeS", "contact": "ZrN", "face": null}, "system": "monolayer GeS on ZrN(100)", "channel": "GeS", "contact": "ZrN", "contact_structure": "rock salt", "contact_face": "(100)", "method": "One unstrained sheet on a slab of the contact, relaxed in r²SCAN+rVV10 by our DFT code, with 0.1 eV of Gaussian smearing, from a structure that the learned potential PET-MAD had chosen and relaxed. The free sheet's HSE06 band edges, with spin–orbit shifts from r²SCAN in VASP, are placed by the electrostatic potential at the sheet's innermost atoms. The values are the cells' weighted mean.", "check_against_measurements": {"summary": "Against published spectra of 18 monolayers on clean conductors (such as those of Bruix et al.), hole barriers were 0.20 eV off (root mean square, and 0.64 at worst), and the change from one channel to another 0.13 eV off, while three monolayer transistors' electron barriers (Xing et al. and Liu et al.) were 0.16 to 0.63 eV under the calculated ones. The change from one contact to another is much less sure: in those spectra it was 0.23 eV off, no better than predicting no change (0.20), and in devices, mostly of thicker flakes that were calculated as one sheet, it was 0.34 eV off against 0.42, a gain that rests on one laboratory's series, with only 5 of 14 large calculated changes measured at half their size or more. One more measured contact gave no result, as its relaxation didn't settle. A later comparison, with one spectrum each of MoSSe, WSSe, PtTe₂, phosphorene, arsenene and PbI₂ (such as that of Sakano et al.), was worse: their hole barriers were 0.38 eV off (0.73 for phosphorene), and a change of channel 0.41 eV, against 0.73 for predicting none. Beyond those, only the dichalcogenides of Mo and W, PtSe₂, InSe and GaSe were compared. The other properties, the metallic compounds and most of the other contacts weren't.", "properties": {"electron barrier": {"bar": "missed, with an error of 0.23 eV in a change of contact in spectra, against 0.20 for predicting no change, though it met the bar in devices and, over all the spectra, for a change of channel", "least_change_taken_as_resolved": "0.45 eV"}, "hole barrier": {"bar": "missed, with an error of 0.23 eV in a change of contact in spectra, against 0.20 for predicting no change, though it met the bar in devices and, over all the spectra, for a change of channel", "least_change_taken_as_resolved": "0.45 eV"}}, "failed": {"a barrier's change between two contacts, against spectra": "an error in a change of 0.23 eV, against a bar of 0.40 and 0.20 for predicting no change, though it beat that against devices"}}, "limits": "This is an ideal, clean and static contact to an undoped sheet, unlike a metal that is evaporated straight onto one. The free sheet's edges are moved rigidly, which leaves out the contact's screening of the gap and the mixing of their states. Barriers read from transistors can be far lower. Only pure Fe, Co and Ni have spin, and no charge density wave is looked for, though a contact's free top layer can relax into one. The sheet can shift one thin slab's work function by up to about 0.3 eV.", "caution": "Some of these results are doubtful; see the notes after them.", "definitions": "The electron barrier is the sheet's conduction edge less the Fermi level, and the hole barrier the Fermi level less its valence edge. The spacing is between the two facing planes of atoms. The work of separation parts the two without letting either relax.", "free_sheet": {"structure": "puckered", "lattice_A": [3.532, 4.607], "ionisation_energy_eV": 5.555, "electron_affinity_eV": 3.155}, "values": {"electron_barrier_eV": 0.365, "hole_barrier_eV": 2.035, "work_function_of_slab_underside_eV": 2.233, "vacuum_level_change_on_adding_sheet_eV": 1.409, "rigid_work_of_separation_J_per_m2": 1.257, "spacing_between_outer_planes_A": 2.812}, "cells": [{"contact_thickness": "4 planes", "contact_strains": [0.0291, 0.0065], "area_A2": 65.09, "weight": 0.5, "values": {"electron_barrier_eV": 0.49, "hole_barrier_eV": 1.909, "work_function_of_slab_underside_eV": 2.194, "vacuum_level_change_on_adding_sheet_eV": 1.547, "rigid_work_of_separation_J_per_m2": 1.422, "spacing_between_outer_planes_A": 2.771}, "largest_force_eV_per_A": 0.033, "structure_from_learned_potential": {"cell_A": [[0.0, 4.607, 0.0], [-14.13, 0.0, 0.0], [0.0, 0.0, 26.731]], "symbols": ["Ge", "Ge", "S", "S", "Ge", "Ge", "S", "S", "Ge", "Ge", "S", "S", "Ge", "Ge", "S", "S", "Zr", "Zr", "Zr", "Zr", "Zr", "Zr", "N", "N", "N", "N", "N", "N", "Zr", "Zr", "Zr", "Zr", "Zr", "Zr", "N", "N", "N", "N", "N", "N", "Zr", "Zr", "Zr", "Zr", "Zr", "Zr", "N", "N", "N", "N", "N", "N", "Zr", "Zr", "Zr", "Zr", "Zr", "Zr", "N", "N", "N", "N", "N", "N"], "positions_A": [[-21.192, 1.649, 16.574], [-19.428, 4.041, 19.174], [-21.193, 2.444, 18.797], [-19.267, 4.792, 16.793], [-17.356, 1.707, 16.792], [-15.981, 4.016, 19.725], [-17.704, 2.421, 19.072], [-15.786, 4.674, 17.417], [-14.12, 1.822, 17.252], [-12.278, 4.011, 19.731], [-14.128, 2.441, 19.577], [-12.467, 4.67, 17.422], [-10.898, 1.706, 16.788], [-8.836, 4.036, 19.176], [-10.553, 2.415, 19.072], [-8.99, 4.794, 16.793], [-2.374, 2.306, 13.852], [0.002, -0.005, 13.828], [-7.065, 2.325, 13.82], [-4.722, -0.005, 13.862], [-11.754, 2.307, 13.852], [-9.404, -0.004, 13.862], [-14.128, 2.312, 13.911], [-11.766, -0.011, 13.908], [-4.728, 2.308, 13.875], [-2.361, -0.013, 13.906], [-9.398, 2.31, 13.874], [-7.064, -0.009, 13.864], [-2.355, 0.0, 11.596], [0.0, 2.303, 11.596], [-7.065, 0.0, 11.596], [-4.71, 2.303, 11.596], [-11.775, 0.0, 11.596], [-9.42, 2.303, 11.596], [-14.13, 0.0, 11.689], [-11.775, 2.303, 11.689], [-4.71, 0.0, 11.689], [-2.355, 2.303, 11.689], [-9.42, 0.0, 11.689], [-7.065, 2.303, 11.689], [-2.355, 2.303, 9.367], [0.0, 0.0, 9.367], [-7.065, 2.303, 9.367], [-4.71, 0.0, 9.367], [-11.775, 2.303, 9.367], [-9.42, 0.0, 9.367], [-14.13, 2.303, 9.299], [-11.775, 0.0, 9.299], [-4.71, 2.303, 9.299], [-2.355, 0.0, 9.299], [-9.42, 2.303, 9.299], [-7.065, 0.0, 9.299], [-2.355, 0.0, 7.178], [0.0, 2.303, 7.178], [-7.065, 0.0, 7.178], [-4.71, 2.303, 7.178], [-11.775, 0.0, 7.178], [-9.42, 2.303, 7.178], [-14.13, 0.0, 7.0], [-11.775, 2.303, 7.0], [-4.71, 0.0, 7.0], [-2.355, 2.303, 7.0], [-9.42, 0.0, 7.0], [-7.065, 2.303, 7.0]]}, "structure_after_dft": {"cell_A": [[0.0, 4.607, 0.0], [-14.13, 0.0, 0.0], [0.0, 0.0, 26.731]], "symbols": ["Ge", "Ge", "S", "S", "Ge", "Ge", "S", "S", "Ge", "Ge", "S", "S", "Ge", "Ge", "S", "S", "Zr", "Zr", "Zr", "Zr", "Zr", "Zr", "N", "N", "N", "N", "N", "N", "Zr", "Zr", "Zr", "Zr", "Zr", "Zr", "N", "N", "N", "N", "N", "N", "Zr", "Zr", "Zr", "Zr", "Zr", "Zr", "N", "N", "N", "N", "N", "N", "Zr", "Zr", "Zr", "Zr", "Zr", "Zr", "N", "N", "N", "N", "N", "N"], "positions_A": [[-21.193, 1.339, 16.595], [-19.387, 3.662, 19.068], [-21.192, 2.051, 18.824], [-19.321, 4.476, 16.724], [-17.182, 1.41, 16.714], [-15.884, 3.637, 19.497], [-17.66, 2.022, 18.955], [-15.763, 4.227, 17.137], [-14.13, 1.446, 16.682], [-12.371, 3.637, 19.498], [-14.128, 2.076, 19.319], [-12.49, 4.229, 17.14], [-11.065, 1.407, 16.717], [-8.867, 3.662, 19.071], [-10.593, 2.022, 18.96], [-8.938, 4.477, 16.725], [-2.366, 2.305, 13.938], [-0.0, -0.025, 13.948], [-7.065, 2.325, 13.891], [-4.707, -0.018, 13.921], [-11.764, 2.305, 13.938], [-9.423, -0.018, 13.921], [-14.13, 2.373, 13.864], [-11.769, -0.03, 13.9], [-4.737, 2.31, 13.882], [-2.361, -0.03, 13.9], [-9.393, 2.31, 13.882], [-7.065, -0.022, 13.88], [-2.355, 0.0, 11.633], [0.0, 2.303, 11.633], [-7.065, 0.0, 11.633], [-4.71, 2.303, 11.633], [-11.775, 0.0, 11.633], [-9.42, 2.303, 11.633], [-14.13, 0.0, 11.767], [-11.775, 2.303, 11.767], [-4.71, 0.0, 11.767], [-2.355, 2.303, 11.767], [-9.42, 0.0, 11.767], [-7.065, 2.303, 11.767], [-2.355, 2.303, 9.452], [0.0, 0.0, 9.452], [-7.065, 2.303, 9.452], [-4.71, 0.0, 9.452], [-11.775, 2.303, 9.452], [-9.42, 0.0, 9.452], [-14.13, 2.303, 9.348], [-11.775, 0.0, 9.348], [-4.71, 2.303, 9.348], [-2.355, 0.0, 9.348], [-9.42, 2.303, 9.348], [-7.065, 0.0, 9.348], [-2.355, 0.0, 7.253], [0.0, 2.303, 7.253], [-7.065, 0.0, 7.253], [-4.71, 2.303, 7.253], [-11.775, 0.0, 7.253], [-9.42, 2.303, 7.253], [-14.13, 0.0, 7.104], [-11.775, 2.303, 7.104], [-4.71, 0.0, 7.104], [-2.355, 2.303, 7.104], [-9.42, 0.0, 7.104], [-7.065, 2.303, 7.104]]}}, {"contact_thickness": "5 planes", "contact_strains": [0.0291, 0.0065], "area_A2": 65.09, "weight": 0.5, "values": {"electron_barrier_eV": 0.239, "hole_barrier_eV": 2.161, "work_function_of_slab_underside_eV": 2.272, "vacuum_level_change_on_adding_sheet_eV": 1.272, "rigid_work_of_separation_J_per_m2": 1.093, "spacing_between_outer_planes_A": 2.853}, "largest_force_eV_per_A": 0.039, "structure_from_learned_potential": {"cell_A": [[0.0, 4.607, 0.0], [-14.13, 0.0, 0.0], [0.0, 0.0, 29.029]], "symbols": ["Ge", "Ge", "S", "S", "Ge", "Ge", "S", "S", "Ge", "Ge", "S", "S", "Ge", "Ge", "S", "S", "Zr", "Zr", "Zr", "Zr", "Zr", "Zr", "N", "N", "N", "N", "N", "N", "Zr", "Zr", "Zr", "Zr", "Zr", "Zr", "N", "N", "N", "N", "N", "N", "Zr", "Zr", "Zr", "Zr", "Zr", "Zr", "N", "N", "N", "N", "N", "N", "Zr", "Zr", "Zr", "Zr", "Zr", "Zr", "N", "N", "N", "N", "N", "N", "Zr", "Zr", "Zr", "Zr", "Zr", "Zr", "N", "N", "N", "N", "N", "N"], "positions_A": [[-23.532, 1.828, 19.556], [-21.688, 4.015, 22.029], [-23.542, 2.449, 21.881], [-21.883, 4.673, 19.722], [-20.32, 1.708, 19.077], [-18.252, 4.045, 21.461], [-19.965, 2.422, 21.359], [-18.409, 4.801, 19.081], [-16.48, 1.653, 18.861], [-14.712, 4.047, 21.458], [-16.479, 2.453, 21.081], [-14.55, 4.803, 19.08], [-12.636, 1.711, 19.077], [-11.269, 4.024, 22.019], [-12.988, 2.43, 21.356], [-11.068, 4.681, 19.713], [-2.354, 2.324, 16.11], [-0.011, -0.004, 16.155], [-7.045, 2.307, 16.145], [-4.694, -0.004, 16.155], [-11.794, 2.306, 16.144], [-9.418, -0.006, 16.119], [-14.148, 2.309, 16.173], [-11.782, -0.013, 16.206], [-4.686, 2.309, 16.173], [-2.353, -0.009, 16.162], [-9.418, 2.311, 16.213], [-7.056, -0.014, 16.208], [-2.355, 0.0, 13.904], [0.0, 2.303, 13.904], [-7.065, 0.0, 13.904], [-4.71, 2.303, 13.904], [-11.775, 0.0, 13.904], [-9.42, 2.303, 13.904], [-14.13, 0.0, 13.955], [-11.775, 2.303, 13.955], [-4.71, 0.0, 13.955], [-2.355, 2.303, 13.955], [-9.42, 0.0, 13.955], [-7.065, 2.303, 13.955], [-2.355, 2.303, 11.628], [0.0, 0.0, 11.628], [-7.065, 2.303, 11.628], [-4.71, 0.0, 11.628], [-11.775, 2.303, 11.628], [-9.42, 0.0, 11.628], [-14.13, 2.303, 11.631], [-11.775, 0.0, 11.631], [-4.71, 2.303, 11.631], [-2.355, 0.0, 11.631], [-9.42, 2.303, 11.631], [-7.065, 0.0, 11.631], [-2.355, 0.0, 9.364], [0.0, 2.303, 9.364], [-7.065, 0.0, 9.364], [-4.71, 2.303, 9.364], [-11.775, 0.0, 9.364], [-9.42, 2.303, 9.364], [-14.13, 0.0, 9.327], [-11.775, 2.303, 9.327], [-4.71, 0.0, 9.327], [-2.355, 2.303, 9.327], [-9.42, 0.0, 9.327], [-7.065, 2.303, 9.327], [-2.355, 2.303, 7.184], [0.0, 0.0, 7.184], [-7.065, 2.303, 7.184], [-4.71, 0.0, 7.184], [-11.775, 2.303, 7.184], [-9.42, 0.0, 7.184], [0.0, 2.303, 7.0], [-11.775, 0.0, 7.0], [-4.71, 2.303, 7.0], [-2.355, 0.0, 7.0], [-9.42, 2.303, 7.0], [-7.065, 0.0, 7.0]]}, "structure_after_dft": {"cell_A": [[0.0, 4.607, 0.0], [-14.13, 0.0, 0.0], [0.0, 0.0, 29.029]], "symbols": ["Ge", "Ge", "S", "S", "Ge", "Ge", "S", "S", "Ge", "Ge", "S", "S", "Ge", "Ge", "S", "S", "Zr", "Zr", "Zr", "Zr", "Zr", "Zr", "N", "N", "N", "N", "N", "N", "Zr", "Zr", "Zr", "Zr", "Zr", "Zr", "N", "N", "N", "N", "N", "N", "Zr", "Zr", "Zr", "Zr", "Zr", "Zr", "N", "N", "N", "N", "N", "N", "Zr", "Zr", "Zr", "Zr", "Zr", "Zr", "N", "N", "N", "N", "N", "N", "Zr", "Zr", "Zr", "Zr", "Zr", "Zr", "N", "N", "N", "N", "N", "N"], "positions_A": [[-23.541, 1.797, 19.256], [-21.728, 3.971, 21.839], [-23.543, 2.402, 21.647], [-21.886, 4.637, 19.512], [-20.296, 1.671, 18.982], [-18.261, 3.986, 21.41], [-19.984, 2.368, 21.298], [-18.379, 4.747, 19.01], [-16.481, 1.628, 18.848], [-14.697, 3.985, 21.406], [-16.479, 2.371, 21.074], [-14.581, 4.749, 19.009], [-12.66, 1.669, 18.98], [-11.228, 3.971, 21.832], [-12.972, 2.366, 21.292], [-11.068, 4.635, 19.505], [-2.355, 2.331, 16.117], [-0.009, -0.013, 16.164], [-7.035, 2.313, 16.16], [-4.701, -0.013, 16.165], [-11.805, 2.313, 16.159], [-9.42, -0.019, 16.134], [-14.153, 2.316, 16.172], [-11.768, -0.028, 16.189], [-4.687, 2.316, 16.172], [-2.355, -0.008, 16.165], [-9.42, 2.327, 16.181], [-7.073, -0.028, 16.189], [-2.355, 0.0, 13.923], [0.0, 2.303, 13.923], [-7.065, 0.0, 13.923], [-4.71, 2.303, 13.923], [-11.775, 0.0, 13.923], [-9.42, 2.303, 13.923], [-14.13, 0.0, 13.943], [-11.775, 2.303, 13.943], [-4.71, 0.0, 13.943], [-2.355, 2.303, 13.943], [-9.42, 0.0, 13.943], [-7.065, 2.303, 13.943], [-2.355, 2.303, 11.641], [0.0, 0.0, 11.641], [-7.065, 2.303, 11.641], [-4.71, 0.0, 11.641], [-11.775, 2.303, 11.641], [-9.42, 0.0, 11.641], [-14.13, 2.303, 11.662], [-11.775, 0.0, 11.662], [-4.71, 2.303, 11.662], [-2.355, 0.0, 11.662], [-9.42, 2.303, 11.662], [-7.065, 0.0, 11.662], [-2.355, 0.0, 9.396], [0.0, 2.303, 9.396], [-7.065, 0.0, 9.396], [-4.71, 2.303, 9.396], [-11.775, 0.0, 9.396], [-9.42, 2.303, 9.396], [-14.13, 0.0, 9.368], [-11.775, 2.303, 9.368], [-4.71, 0.0, 9.368], [-2.355, 2.303, 9.368], [-9.42, 0.0, 9.368], [-7.065, 2.303, 9.368], [-2.355, 2.303, 7.226], [0.0, 0.0, 7.226], [-7.065, 2.303, 7.226], [-4.71, 0.0, 7.226], [-11.775, 2.303, 7.226], [-9.42, 0.0, 7.226], [0.0, 2.303, 7.065], [-11.775, 0.0, 7.065], [-4.71, 2.303, 7.065], [-2.355, 0.0, 7.065], [-9.42, 2.303, 7.065], [-7.065, 0.0, 7.065]]}}], "notes_on_the_results": {"notes": ["a bond in the sheet has changed by over 10%, so the barriers only say where the free sheet's edges would lie"]}, "run_times": ["starting structure from the learned potential PET-MAD, 2 runs (64 to 76 atoms): 64 to 72 s each on 16 vCPUs (AMD EPYC).", "r²SCAN+rVV10 relaxation in our DFT code, 2 runs (64 to 76 atoms): 286 to 1,609 s each on 16 vCPUs (AMD EPYC, Intel Xeon).", "r²SCAN+rVV10 single point in our DFT code (64 atoms): 111 s on 16 vCPUs (AMD EPYC).", "r²SCAN+rVV10 single points on the whole and its two parts in our DFT code, 2 runs (64 to 76 atoms): 373 to 554 s each on 16 vCPUs (Intel Xeon).", "r²SCAN+rVV10 single point in our DFT code (76 atoms): 81 s on 60 vCPUs (Intel Xeon)."]}